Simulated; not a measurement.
{"formula": "Sr3Al3N5", "space_group": "P-1", "property": "electric field gradients and quadrupole couplings", "method": {"name": "r²SCAN", "program": "dft", "known_error": "In our tests on 74 crystals, 83 quadrupole couplings of various elements lay typically 10% from the measured ones, and within 25% four times in five, though small ones can be far off."}, "notes": ["The gradients are for atoms at rest. Vzz is the tensor's principal value of largest size. A coupling is the size of eQVzz/h, for the isotope's tabulated quadrupole moment Q (Stone, IAEA, INDC(NDS)-0833, 2021). A site's number counts its element's sites in the structure's order.", "The remaining notes are on the crystal's structure and ground state.", "The gap in r²SCAN is typically 20 to 30% too narrow, by our tests."], "caution": "Some of these results are doubtful; see the notes after them.", "values": {"sites": {"Sr1": {"Vzz_1e21_V_per_m2": 14.2, "asymmetry": 0.55, "isotope": "87Sr", "quadrupole_coupling_size_MHz": 104, "highest_NQR_line_MHz": 17.0}, "Sr2": {"Vzz_1e21_V_per_m2": 8.2, "asymmetry": 0.63, "isotope": "87Sr", "quadrupole_coupling_size_MHz": 60.4, "highest_NQR_line_MHz": 9.74}, "Sr3": {"Vzz_1e21_V_per_m2": 13.2, "asymmetry": 0.33, "isotope": "87Sr", "quadrupole_coupling_size_MHz": 97.5, "highest_NQR_line_MHz": 16.1}, "Al1": {"Vzz_1e21_V_per_m2": 1.81, "asymmetry": 0.87, "Vzz_axis": "at 85° to its shortest bond (to N)", "isotope": "27Al", "quadrupole_coupling_size_MHz": 6.43, "highest_NQR_line_MHz": 1.74}, "Al2": {"Vzz_1e21_V_per_m2": -1.53, "asymmetry": 0.53, "Vzz_axis": "at 17° to its shortest bond (to N)", "isotope": "27Al", "quadrupole_coupling_size_MHz": 5.44, "highest_NQR_line_MHz": 1.55}, "Al3": {"Vzz_1e21_V_per_m2": -1.41, "asymmetry": 0.83, "Vzz_axis": "at 25° to its shortest bond (to N)", "isotope": "27Al", "quadrupole_coupling_size_MHz": 5.0, "highest_NQR_line_MHz": 1.36}, "N1": {"Vzz_1e21_V_per_m2": 0.98, "asymmetry": 0.41, "isotope": "14N", "quadrupole_coupling_size_MHz": 0.486, "highest_NQR_line_MHz": 0.414}, "N2": {"Vzz_1e21_V_per_m2": 1.32, "asymmetry": 0.15, "isotope": "14N", "quadrupole_coupling_size_MHz": 0.654, "highest_NQR_line_MHz": 0.516}, "N3": {"Vzz_1e21_V_per_m2": -1.22, "asymmetry": 0.18, "isotope": "14N", "quadrupole_coupling_size_MHz": 0.605, "highest_NQR_line_MHz": 0.481}, "N4": {"Vzz_1e21_V_per_m2": 2.01, "asymmetry": 0.38, "isotope": "14N", "quadrupole_coupling_size_MHz": 0.994, "highest_NQR_line_MHz": 0.839}, "N5": {"Vzz_1e21_V_per_m2": -1.83, "asymmetry": 0.76, "isotope": "14N", "quadrupole_coupling_size_MHz": 0.902, "highest_NQR_line_MHz": 0.847}}}, "structure": {"cell": {"a": 5.729, "b": 7.249, "c": 8.57, "alpha": 108.91, "beta": 102.72, "gamma": 96.12}, "sites": [["Sr", "2i", 0.1638, 0.1556, 0.2083], ["Sr", "2i", 0.1693, 0.3582, 0.8787], ["Sr", "2i", 0.3115, 0.9229, 0.6085], ["Al", "2i", 0.2006, 0.4615, 0.5758], ["Al", "2i", 0.3891, 0.6144, 0.2912], ["Al", "2i", 0.4104, 0.8178, 0.9735], ["N", "2i", 0.1236, 0.5516, 0.387], ["N", "2i", 0.2706, 0.0194, 0.9111], ["N", "2i", 0.2815, 0.7197, 0.1213], ["N", "2i", 0.3249, 0.225, 0.5317], ["N", "2i", 0.4487, 0.6081, 0.7818]], "relaxed_in": "r²SCAN", "starting_structure": "a calculated one from the Materials Project"}, "ground_state": {"method": "r²SCAN", "program": "dft", "energy_above_hull_meV_per_atom": 0, "magnetic_order": "none"}, "notes_on_the_results": {"notes": ["By Löwdin's projections, Al1's p orbital along the axis of Vzz holds 0.48 electrons, and the two across it 0.49 each on average; Al2's p orbital along the axis of Vzz holds 0.48 electrons, and the two across it 0.50 each on average; Al3's p orbital along the axis of Vzz holds 0.50 electrons, and the two across it 0.49 each on average. These counts move charge from anions to cations, so they compare only between sites with like neighbours, and to about 0.03 electron. In our tests an imbalance of under 0.2 electron followed the gradient poorly.", "Where the asymmetry is near 1, Vzz's sign and axis say little."]}, "run_times": {"this_property": ["r²SCAN single point with electric field gradients (22 atoms, 140 k-points): 10 s on 16 vCPUs (AMD EPYC).", "r²SCAN single point (22 atoms, 140 k-points): 15 s on 16 vCPUs (AMD EPYC).", "Together these used 6.7 vCPU-minutes."]}}